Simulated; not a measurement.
{"formula": "FrMg4Bi2Sb", "space_group": "P4/mmm", "property": "refractive index and optical absorption", "method": {"name": "r²SCAN with spin–orbit coupling, by independent particles, with the shift that would give HSE06's gap without the coupling, and without excitons, local fields or phonons", "program": "dft", "known_error": "In our tests it missed 15 measured gaps of compounds of Tl, Pb or Bi by 0.4 eV on average, mostly too low, and eight refractive indices were 4% too high."}, "notes": ["Each transition is smeared by 0.1 eV, which limits how well an onset is placed.", "The remaining notes are on the crystal's structure and ground state.", "Nearly all the compounds of Fr from which the hull is built are copies of like elements' compounds, so a missing competing phase is likelier than usual.", "The ground state's two gaps alone don't show whether spin–orbit coupling has inverted the bands.", "Without spin–orbit coupling, the gap in r²SCAN+rVV10 of a compound of Pb, Bi or Po can be far wider than the real one, as it is in PbTe and Bi₂Te₃.", "With spin–orbit coupling a gap in r²SCAN+rVV10 is usually too narrow, unless the bands are inverted, so it needn't be nearer the real one than the gap without."], "caution": "Some of these results are doubtful; see the notes after them.", "structure": {"cell": {"a": 4.766, "c": 11.587}, "sites": [["Fr", "1a", 0, 0, 0], ["Mg", "4i", 0, 0.5, 0.3434], ["Bi", "2h", 0.5, 0.5, 0.2037], ["Sb", "1b", 0, 0, 0.5]], "relaxed_in": "r²SCAN+rVV10", "starting_structure": "a guess, made by putting other elements into another crystal's structure, with its cell estimated from like compounds, by learned potentials and a fit to DFT's volumes"}, "values": {"refractive_index_at_long_wavelengths": 3.12, "electronic_permittivity": 9.72, "refractive_index_at_589_nm": 3.93, "refractive_index_at_589_nm_by_polarisation": {"across c": 3.94, "along c": 3.91}, "birefringence_at_long_wavelengths": 0.034, "birefringence_at_589_nm": 0.037, "abbe_number": null, "onset_of_direct_absorption_at_1_per_μm_eV": 1.24, "onset_above_band_gap_eV": 0.41, "onset_of_direct_absorption_at_10_per_μm_eV": 2.18, "direct_absorption_at_589_nm_per_μm": 7.7, "efficiency_of_an_ideal_solar_cell_0.5_μm_thick_by_direct_absorption_percent": 21.4}, "ground_state": {"method": "r²SCAN+rVV10", "program": "dft", "energy_above_hull_meV_per_atom": 0, "magnetic_order": "none"}, "notes_on_the_results": {"notes": ["Every transition is moved up by 0.09 eV, which without the coupling would make the least direct gap 1.34 eV, as in HSE06. The coupling narrows r²SCAN's least direct gap by 0.50 eV, to 0.74 eV, which the shift makes 0.84 eV. It narrows r²SCAN's band gap by 0.51 eV, and the same change turns the 1.34 eV in HSE06 into 0.83 eV.", "Direct absorption that is under 1 per μm, but can still matter in a thick piece, begins at the least direct gap of 0.84 eV. The absorption at 589 nm is rough: near that height above the edge, a sum on this k-mesh without the coupling is up to 20% off the converged absorption. The absorption that is given below without the coupling is the converged one.", "Some polarisation reaches 1 per μm at 1.03 eV, and at 1.31 eV all of them do, a spread of 0.28 eV. By axis, it is first reached at 1.03 eV across c and 1.31 eV along c.", "Up to 8 eV, the mean ε₂, smoothed by 0.1 eV, has a peak of 23 at 3.6 eV.", "Light of 589 nm lies above the direct gap, so the index there is the real part of a complex one, which we haven't tested and which can change fast with the wavelength. The mean index rises by 0.3325 from 656 to 486 nm, for an Abbe number of 8.8, which doesn't count, since the crystal absorbs at or near those wavelengths.", "Sunlight (AM1.5G) offers 52.8 mA/cm² above the band gap of 0.83 eV, of which a film 500 nm thick on a mirror, with no reflection at its front, absorbs 42.9. With only the radiative loss of a perfect absorber with that gap, a film's efficiency would be 21.4%.", "Without the coupling, by the same functional and shift, absorption would reach 1 per μm at 1.64 eV, which is 0.30 eV above its band gap of 1.34 eV; the spread between polarisations would be 0.30 eV; at 589 nm the absorption would be 3.7 per μm and the index 3.68; a film's efficiency would be 26.9%."]}, "run_times": {"this_property": ["r²SCAN single point, 2 runs (8 atoms): 3 s (32 k-points) and 7 s (144 k-points) on 4 vCPUs (AMD EPYC).", "r²SCAN single point with band energies, 2 runs (8 atoms, 32 k-points): 17 s (bands at 23 k-points) and 27 s (bands at 46 k-points) on 4 vCPUs (Intel Xeon).", "HSE06 single point with band energies (8 atoms, 64 k-points, bands at 1 k-point): 16 s on 16 vCPUs (Intel Xeon).", "r²SCAN+SOC single point with band energies (8 atoms, 32 k-points, with a search for the band edges over many further k-points): 2.4 min on 16 vCPUs (Intel Xeon).", "r²SCAN+SOC single point with independent-particle optics (8 atoms, 216 k-points, 5,832-point k-mesh for the optics, 92 empty bands): 25 min on 32 vCPUs (Intel Xeon).", "r²SCAN single point with independent-particle optics (8 atoms, 216 k-points, 5,832-point k-mesh for the optics, 46 empty bands): 2.8 min on 16 vCPUs (Intel Xeon).", "r²SCAN single point with independent-particle optics (8 atoms, 72 k-points, 46 empty bands, k·p interpolation between the k-points): 2.3 min on 4 vCPUs (Intel Xeon).", "Together these used 15 vCPU-hours."]}}